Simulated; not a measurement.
{"formula": "C15H11CrNO3", "space_group": "P-1", "property": "spin–orbit splittings at the band edges", "method": {"name": "r²SCAN with spin–orbit coupling", "program": "dft", "known_error": "In our tests on 11 semiconductors with no atom heavier than tellurium, r²SCAN's split-off energies were typically 5% under the measured ones (in Carrier and Wei, arXiv:cond-mat/0403409), while its gaps are usually too narrow, and its spin splittings have had only one test against measurement (Sakano et al., arXiv:1205.3005)."}, "notes": ["The bands, and so the gap, were made self-consistent with spin–orbit coupling, with no atom moved.", "The crystal has an inversion, which with time reversal keeps every level twofold, so no band's spins are split.", "Coordinates of k are in the reciprocal axes of the conventional cell.", "The remaining notes are on the crystal's structure and ground state.", "In a crystal of molecules, the gap in r²SCAN+rVV10 was typically 35 to 45% narrower than by G₀W₀ in our tests."], "values": {"r²SCAN_gap_without_the_coupling_eV": 3.03, "r²SCAN_gap_with_the_coupling_eV": 3.03, "valence_top_at": "zone-boundary point k = (0.5, 0, 0)", "conduction_bottom_at": "near k = (0.33, 0.17, 0.33)", "valence_spin_splitting_meV": 0, "valence_spin_splitting_coefficient_α_eV_Å": 0, "conduction_spin_splitting_meV": 0, "conduction_spin_splitting_coefficient_α_eV_Å": 0}, "structure": {"cell": {"a": 8.361, "b": 8.712, "c": 9.027, "alpha": 96.9, "beta": 108.49, "gamma": 91.23}, "sites": [["N", "2i", 0.1534, 0.3235, 0.1308], ["H", "2i", 0.0604, 0.2781, 0.5543], ["H", "2i", 0.1169, 0.9748, 0.1431], ["H", "2i", 0.1164, 0.8539, 0.8823], ["H", "2i", 0.1114, 0.3699, 0.0293], ["H", "2i", 0.1432, 0.7575, 0.3025], ["H", "2i", 0.1148, 0.3732, 0.2194], ["H", "2i", 0.2981, 0.108, 0.5831], ["H", "2i", 0.3331, 0.2735, 0.9363], ["H", "2i", 0.3433, 0.2695, 0.4158], ["H", "2i", 0.3886, 0.8613, 0.5265], ["H", "2i", 0.3988, 0.8538, 1.0055], ["Cr", "2i", 0.4086, 0.6238, 0.7399], ["C", "2i", 0.0261, 0.9556, 0.2031], ["C", "2i", 0.0421, 0.8352, 0.2941], ["C", "2i", 0.0732, 0.1855, 0.6266], ["C", "2i", 0.1068, 0.9481, 0.8123], ["C", "2i", 0.2059, 0.089, 0.6416], ["C", "2i", 0.2258, 0.9705, 0.7365], ["C", "2i", 0.2549, 0.5509, 0.5522], ["C", "2i", 0.2577, 0.5586, 0.8274], ["C", "2i", 0.308, 0.2674, 0.1672], ["C", "2i", 0.3768, 0.8799, 0.764], ["C", "2i", 0.3911, 0.2411, 0.0525], ["C", "2i", 0.396, 0.2368, 0.3224], ["C", "2i", 0.4517, 0.8381, 0.6458], ["C", "2i", 0.4559, 0.8319, 0.9134], ["C", "2i", 0.4949, 0.5621, 0.254], ["O", "2i", 0.1561, 0.5218, 0.8821], ["O", "2i", 0.1517, 0.5011, 0.4338], ["O", "2i", 0.4315, 0.6797, 0.2506]], "relaxed_in": "r²SCAN+rVV10", "starting_structure": "a measured one from the Crystallography Open Database"}, "ground_state": {"method": "r²SCAN+rVV10", "program": "dft", "energy_above_hull_meV_per_atom": 268, "magnetic_order": "none"}, "notes_on_the_results": {"notes": ["Without the coupling, neither edge is a threefold level that lies clear of the other bands, so no split-off energy is given."]}, "run_times": {"this_property": ["r²SCAN single point, 2 runs (62 atoms): 5 s (18 k-points) and 13 s (75 k-points) on 16 vCPUs (AMD EPYC).", "r²SCAN single point with band energies, 3 runs (62 atoms, 18 k-points): from 6 s (bands at 15 k-points) to 16 s (bands at 78 k-points) on 16 vCPUs (AMD EPYC), summing to 32 s.", "r²SCAN+SOC single point with band energies (62 atoms, 18 k-points, with a search for the band edges over many further k-points): 26 s on 16 vCPUs (AMD EPYC).", "Together these used 20 vCPU-minutes."]}}